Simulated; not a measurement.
{"formula": "BaTiO3", "space_group": "Amm2", "property": "point defect", "of": {"defect": "interstitial H"}, "method": {"name": "r²SCAN supercell at one k-point, searched from several starting structures in PBEsol, relaxed in VASP, given its energies by single points in our DFT code, corrected for its size, and set against HSE06's band edges, with VASP's changes of energy in a larger supercell of 130 atoms", "program": "VASP 6.6.1 for the supercells' structures, with our DFT code for their energies, our DFT code for the band edges and the permittivity, and pydefect 0.10.1 for the correction", "known_error": "This sort of defect wasn't checked systematically, but donors' levels deeper than 0.1 eV were 0.4 eV from measured ones on average, and anion vacancies' 0.6 eV; formation energies were 0.5 eV off for Schottky and Frenkel pairs, nearly all in halides, and a like calculation of neutral oxygen vacancies was 0.8 eV off; those tests had no larger supercell. All those tests but the oxygen vacancies' had VASP's energies for the supercells, and not our DFT code's. The cells weren't relaxed again in our DFT code, which would usually change the energies only slightly."}, "notes": ["Charges from +1 to −1 were calculated, in a supercell of 60 atoms whose images lie 9.8 Å apart. There, at one mean-value k-point, away from Γ, VASP relaxed 16 defect structures with PBEsol, and then, with r²SCAN, the best at each charge that the defect held. A relaxation stops, often at its first step in the second functional, once it is predicted to gain under 4 meV more in the first or 8 meV in the second, and that gain is counted. One that runs out of steps may have up to 50 meV left. The size correction (after Kumagai and Oba) uses a static permittivity taken as 22 to over 200 by axis. In our DFT code's perturbation theory with r²SCAN a polar vibration is imaginary, at 74i cm⁻¹, so the crystal has no static permittivity of its own, and that vibration is taken as real and very soft.", "Only its likeliest places were calculated, so a lower one may have been missed. Only the nearest neighbours are listed, so longer bonds may be left out. In such a compound of Ti, HSE06's gap may be too wide as well as too narrow, and the levels' depths err with it. The edges' error also passes into the formation energies of charged states, and of those with a shallow or localised carrier.", "The remaining notes are on the crystal's structure and ground state.", "The gap in r²SCAN is typically 20 to 30% too narrow, by our tests."], "caution": "Some of these results are doubtful; see the notes after them.", "structure": {"cell": {"a": 3.963, "b": 5.716, "c": 5.749}, "sites": [["Ba", "2a", 0, 0, 0], ["Ti", "2b", 0.5, 0, 0.4844], ["O", "2a", 0, 0, 0.5181], ["O", "4e", 0.5, 0.243, 0.2713]], "relaxed_in": "r²SCAN", "starting_structure": "a measured one from the Crystallography Open Database"}, "values": {"host_band_gap_eV": 3.75, "stable_charges": [1, 0], "further_charges_may_be_stable": true, "transition_levels": [{"charges": "+1/0", "above_valence_band_eV": 3.52, "below_conduction_band_eV": 0.22}], "formation_energy_with_fermi_level_at_valence_band_top_eV": {"+1": -1.49, "0": 2.03, "-1": 6.64}, "formation_energy_with_fermi_level_in_mid_gap_eV": 0.38, "growth_for_these_energies": {"favours_the_defect": "most", "chemical_potentials_from_elements_at_0_K_eV": {"H": -0.71}, "in_equilibrium_with": ["H₂ gas at 1000 K and 1 bar"]}, "unpaired_electrons": {"+1": 0, "0": 1}}, "ground_state": {"method": "r²SCAN", "program": "our DFT code", "energy_above_hull_meV_per_atom": 0, "magnetic_order": "none"}, "notes_on_the_results": {"notes": ["By its imaginary polar vibration the perfect crystal would distort at 0 K, and these numbers are for the undistorted form.", "Aligned by the mean electrostatic potential, HSE06's valence-band top lies 0.71 eV below r²SCAN's, and its conduction-band bottom 0.42 eV above r²SCAN's, whose gap is 2.62 eV with the supercell's settings. Unless it is said below, a deep level stays put while those edges move, so its depth changes by that edge's shift.", "The formation energies and levels are from single points in our DFT code with r²SCAN, at the same k-point, on the structures that VASP relaxed: the perfect cell's and the defect's at charges of +1 and −1, and also as the trapped electron distorts it. The elements' energies are our DFT code's too, as the chemical potentials are. The structures, the spins, the orbitals that decide which states count, the changes in the larger supercell and the relaxation that follows a capture are VASP's. So are r²SCAN's own gap and band edges above.", "With r²SCAN, VASP also relaxed the states that are stable or nearly so in a larger supercell, of 130 atoms whose images lie 12.6 Å apart, and corrected them likewise. That changed their energies by +0.02 eV at +1 and −0.09 eV at 0 with the electron trapped. The results include those changes, while the structures, the relaxation that follows a capture and any other state's energy are the first cell's. Counting from the valence-band top, the first cell alone gave (+1/0) at 3.63 eV. A still larger cell might move (+1/0) by up to as much again, either way.", "At the level (+1/0) the electron is localised on a single Ti (one with 6 O neighbours), though it is at the point of spreading. Its energy is taken from the orbital that it fills, in the distorted cell with that orbital empty, since r²SCAN would spread it out, and moves with the conduction-band bottom from r²SCAN to HSE06. It isn't known whether the defect can turn negative, since no starting structure put a second electron into the first one's distortion.", "At a charge of +1, it has 1 O at 0.97 Å. At a charge of 0 the defect has the localised electron. 58% of its orbital is on one Ti, with 18% in all on two more Ti nearby. The first Ti's 6 bonds to O, of 1.86 to 2.20 Å, change by between −0.04 and +0.10 Å.", "At a charge of 0 the defect can capture a hole from the valence-band top, which frees 3.52 eV. Its luminescence isn't settled, since no structure was found in which the atoms are at rest and the carrier is still tightly trapped in the same way. The hole is taken from its band's edge, though by this method it first traps itself in this crystal, by 0.31 eV, which would lower the zero-phonon line by as much.", "H₂ is taken as no richer than at 1000 K and 1 bar, and all else is at 0 K. Steam and hydrogen's other gaseous compounds are counted only as solids at 0 K, so in a crystal that hydrogen reduces easily the true formation energy is higher. With the Fermi level less than 1.49 eV above the valence-band top its energy is below zero, so it would form until it had pushed the Fermi level back."]}, "run_times": {"this_property": ["Our DFT code, r²SCAN single point, 6 runs: from 5 s (5 atoms, 128 k-points) to 65 s (60 atoms, 1 k-point) on 4 vCPUs, summing to 4.0 min.", "Our DFT code, HSE06 single point with band energies (5 atoms, 128 k-points, bands at 1 k-point): 14 s on 16 vCPUs (AMD EPYC).", "Our DFT code, r²SCAN single point with band energies, 2 runs (5 atoms, 250 k-points): 5 s (bands at 4 k-points) and 5 s (bands at 22 k-points) on 4 vCPUs (AMD EPYC).", "Our DFT code, r²SCAN DFPT Γ-point phonons, permittivity and Born charges with their ground state (5 atoms, 128 k-points, further k-points of its own for the field's response): 18 s on 4 vCPUs (AMD EPYC).", "pydefect, finite-size charge corrections, 26 runs: 2 to 6 s each on 4 vCPUs, summing to 81 s.", "Its runs, timed or not, include those on the perfect crystal, and any on an element, but not those behind its hull of competing phases."]}}